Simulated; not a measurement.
{"formula": "BaWTeO5F2", "space_group": "P2_1/c", "property": "point defect", "of": {"defect": "F vacancy", "site": ["F", "4e", 0.4163, 0.0309, 0.5999]}, "method": {"name": "HSE06 supercell at one k-point, with the atoms held where r²SCAN left them after a search in PBEsol, and corrected for its size", "program": "VASP 6.6.1, with our DFT code for the band gap and the permittivities, and pydefect 0.10.1 for the correction", "known_error": "Seven anion vacancies' levels were 0.5 eV from measured ones on average."}, "notes": ["In such a compound of W, HSE06's gap may be too wide as well as too narrow, and the levels' depths err with it.", "The remaining notes are on the crystal's structure and ground state.", "In a wide-gap oxide of Ti, V, Nb, Ta, Mo or W, the gap in r²SCAN is typically 0 to 15% below the measured edge of absorption, by our tests."], "caution": "Some of these results are doubtful; see the notes after them.", "values": {"host_band_gap_eV": 4.53, "stable_charges": [1, 0], "further_charges_may_be_stable": true, "transition_levels": [{"charges": "+1/0", "above_valence_band_eV": 3.82, "below_conduction_band_eV": 0.72}]}, "structure": {"cell": {"a": 5.488, "b": 9.968, "c": 12.33, "beta": 115.14}, "sites": [["Ba", "4e", 0.0793, 0.044, 0.3378], ["W", "4e", 0.3875, 0.2349, 0.641], ["Te", "4e", 0.4287, 0.6114, 0.5714], ["O", "4e", 0.2657, 0.736, 0.7684], ["O", "4e", 0.2885, 0.0984, 0.15], ["O", "4e", 0.2925, 0.1617, 0.7588], ["O", "4e", 0.2897, 0.5147, 0.408], ["O", "4e", 0.4083, 0.2495, 0.9852], ["F", "4e", 0.0002, 0.6715, 0.9718], ["F", "4e", 0.4163, 0.0309, 0.5999]], "relaxed_in": "r²SCAN", "starting_structure": "a measured one from the Crystallography Open Database"}, "ground_state": {"method": "r²SCAN", "program": "our DFT code", "energy_above_hull_meV_per_atom": 0, "magnetic_order": "none"}, "notes_on_the_results": {"notes": ["Charges from +1 to −1 were calculated, in a supercell of 80 atoms whose images lie 11.0 Å apart. There, at one mean-value k-point, away from Γ, VASP relaxed six defect structures with PBEsol, and then, with r²SCAN, the best at each charge that the defect held. A relaxation stops, often at its first step in the second functional, once it is predicted to gain under 4 meV more in the first or 8 meV in the second, and that gain is counted. One that runs out of steps may have up to 50 meV left. The size correction (after Kumagai and Oba) uses a static permittivity of 8 to 27 by axis. Of two sites it is on the one that is lowest at a charge of +1, by 0.12 eV in PBEsol. Its other charges were started only there, and on another site its levels may differ.", "VASP then ran HSE06 on two of the defect's structures and on the perfect cell, with the atoms held. Those are the states that were stable in r²SCAN or might become so, and the hybrid hasn't tested any other charge. The valence-band top is the perfect cell's highest level, moved by r²SCAN's step from its k-point to the true top, and the gap of 4.5 eV is HSE06's by our DFT code. These values leave out spin–orbit coupling, which narrows the ground state's gap by 0.05 eV.", "As the Fermi level rises through the gap, the defect's charge goes from +1 to 0. (+1/0) lies 3.82 eV above the valence-band top and 0.72 eV below the conduction-band bottom. No negative state was found to be stable in the gap (but no starting structure put a second electron into the first one's distortion).", "Counting from the valence-band top, the study from r²SCAN's energies, in the same gap, has (+1/0) at 3.35 eV. That study's energy at a charge of 0 isn't plain r²SCAN's, whose self-interaction tends to spread a carrier. The trapped electron's energy is taken from its orbital, as calculated in the same structure without that carrier.", "At a charge of +1, its nearest W (at first 2.12 Å away) moves about 0.05 Å outwards, and its nearest F (at first 2.50 Å away) moves about 0.65 Å inwards. At a charge of 0, with one unpaired electron and 81% of the atoms' spin on one W, its nearest W (at first 2.12 Å away) moves about 0.05 Å outwards, and its nearest F (at first 2.50 Å away) moves about 0.75 Å inwards.", "With self-interaction taken out, the study in r²SCAN traps an electron 1.19 eV from the conduction-band bottom, at a charge of 0. Methods can differ by half an eV or more on such a carrier, even on one structure.", "The study in r²SCAN has these doubts, which the hybrid hasn't tested. With the Fermi level at the conduction-band bottom, O on F's site and a distant vacancy of O together cost 1.4 eV less, so there this vacancy may turn into such a pair."]}, "run_times": {"this_property": ["Our DFT code, r²SCAN single point (40 atoms, 16 k-points): 24 s on 4 vCPUs (AMD EPYC).", "Our DFT code, HSE06 single point with band energies (40 atoms, 8 k-points, bands at 1 k-point): 5.1 min on 16 vCPUs (AMD EPYC).", "Our DFT code, r²SCAN single point with band energies (40 atoms, 45 k-points, bands at 4 k-points): 18 s on 16 vCPUs (AMD EPYC).", "Our DFT code, r²SCAN DFPT Γ-point phonons, permittivity and Born charges with their ground state (40 atoms, 16 k-points, further k-points of its own for the field's response): 2.2 min on 16 vCPUs (AMD EPYC).", "pydefect, finite-size charge corrections, 9 runs: 2 to 4 s each on 4 vCPUs, summing to 23 s.", "Its runs, timed or not, include those on the perfect crystal, and the semilocal search for the defect's structures."]}}